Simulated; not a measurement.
{"formula": "CsMgAuS2", "space_group": "Cmme", "property": "Mössbauer parameters", "of": {"nucleus": "197Au"}, "method": {"name": "r²SCAN+rVV10", "program": "dft", "known_error": "Those of linear gold(I) were 11 to 38% too small, and those of square-planar gold(III) up to 1.9 mm/s off, most of all where the measured one is near zero."}, "notes": ["Spin–orbit coupling is left out, which can move the gradients at and beside Au. In our tests it moved some heavy elements' by next to nothing, and Bi's in Bi₂Se₃ by over half.", "The remaining notes are on the crystal's structure and ground state.", "The gap in r²SCAN+rVV10 is typically 20 to 30% too narrow, by our tests.", "With spin–orbit coupling a gap in r²SCAN+rVV10 is usually too narrow, so it needn't be nearer the real one than the gap without."], "structure": {"cell": {"a": 6.327, "b": 14.029, "c": 5.972}, "sites": [["Cs", "4g", 0, 0.25, 0.2798], ["Mg", "4a", 0.25, 0, 0], ["Au", "4d", 0, 0, 0.5], ["S", "8m", 0, 0.1058, 0.8004]], "relaxed_in": "r²SCAN+rVV10", "starting_structure": "a calculated one, made by putting other elements into a structure from the Materials Project or the Crystallography Open Database and relaxing it with the learned potential PET-OMat"}, "values": {"sites": {"Au": {"isomer_shift_mm_per_s": null, "quadrupole_splitting_mm_per_s": -5.8, "Vzz_1e21_V_per_m2": -52.4, "asymmetry": 0.52, "Vzz_axis": "towards a neighbouring S"}}}, "ground_state": {"method": "r²SCAN+rVV10", "program": "dft", "energy_above_hull_meV_per_atom": 0, "magnetic_order": "none"}, "notes_on_the_results": {"notes": ["The parameters are for atoms at rest. Velocities are for the γ ray of 77.3 keV. The splitting has the sign of eQVzz, for the ground level's tabulated quadrupole moment Q of +547 mb (Stone, IAEA, INDC(NDS)-0833, 2021).", "At Au the isomer shift comes out as +2.43 mm/s.", "By Löwdin's projections in the DFT code, Au's d orbitals hold 9.69 electrons, and dxy + dx²−y² − (dxz + dyz)/2 − dz² is +0.22, with z along the axis of Vzz. These counts move charge from anions to cations, so they compare only between sites with like neighbours, and to about 0.03 electron. A positive imbalance makes Vzz more positive, but uneven p orbitals, which aren't counted, often outweigh it.", "The isomer shift is against a source in Pt, from the density at the nucleus by a straight line that is fitted to the measured shifts of 12 sites. It misses those by nearly a fifth of their range, so the shift isn't given as a value."]}, "run_times": {"this_property": ["r²SCAN+rVV10 single point with electric field gradients (10 atoms, 160 k-points): 39 s on 4 vCPUs (Intel Xeon).", "r²SCAN+rVV10 single point (10 atoms, 160 k-points): 25 s on 4 vCPUs (AMD EPYC).", "Together these used 4.3 vCPU-minutes."]}}